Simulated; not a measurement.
{"formula": "ZrNi4Zn", "space_group": "F-43m", "property": "plasma frequency and Fermi velocity", "method": {"name": "r²SCAN", "program": "The DFT code and BoltzTraP2 26.3.1", "known_error": "In our tests on 28 metals, its plasma frequencies missed the measured ones by 13% in the median and were mostly too high, most of all in the magnets Fe and FeSn, at 1.7 and 2.6 times the measured."}, "notes": ["BoltzTraP2 interpolated the bands from 220 irreducible k-points. The sums over the Fermi surface are at 300 K, without spin–orbit coupling. The plasma frequency is Drude's, unscreened. All electrons are taken to have one mean free path λ, which isn't calculated. Correlations that make electrons heavier are left out."], "structure": {"cell": {"a": 6.711}, "sites": [["Zr", "4a", 0, 0, 0], ["Ni", "16e", 0.6241, 0.6241, 0.6241], ["Zn", "4c", 0.25, 0.25, 0.25]], "relaxed_in": "r²SCAN", "starting_structure": "a calculated one from the Materials Project"}, "values": {"plasma_frequency_eV": 2.93, "rms_fermi_velocity_1e5_m_per_s": 2.7, "resistivity_times_mean_free_path_1e-16_ohm_m2": 16.6}, "ground_state": {"method": "r²SCAN", "program": "dft", "energy_above_hull_meV_per_atom": 0, "magnetic_order": "none"}, "run_times": {"this_property": ["r²SCAN single point with band energies, 5 runs (6 atoms, 9×9×9 k-mesh): from 6 s (bands at 45 k-points) to 51 s (bands at 320 k-points) on 4 vCPUs, summing to 1.9 min.", "BoltzTraP2, band interpolation and Boltzmann transport, 3 runs (6 atoms, 6 bands): from 3 s (45 irreducible k-points) to 4 s (220 irreducible k-points) on 4 vCPUs (AMD EPYC), summing to 10 s.", "Together these used 8.1 vCPU-minutes."]}}